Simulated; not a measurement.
{"formula": "RbNaHgI4", "space_group": "P2_1/m", "property": "orbital make-up of the electronic states", "method": {"name": "r²SCAN+rVV10, with Löwdin's projections of the states", "program": "our DFT code", "known_error": "In our tests on 61 crystals, our DFT code and VASP agreed within 0.05 eV on a centre and 1 point on a share nine times in ten, but another choice of orbitals often changes a share by 10 to 60% of itself, and typically moves a centre by 0.1 eV, or by 0.3 for an early metal's d and 0.7 for a metal's p."}, "notes": ["Our DFT code projects the states on free atoms' orbitals, made orthogonal by Löwdin's method, and our own script averages over energy, so counts and shares are approximate.", "A shell's centre is the mean energy of the middle 80% of its filled states, over all its element's atoms, and its marks are the means around their 10% and 90% points. Its count includes its share of the bonds, so a formally empty shell has one too.", "Energies are from the valence-band top, and states are counted down to −17 eV. A shell may have gaps between its marks, so its centre is a mean and needn't be a level. Weight in a distant band can pull a mark far out, and the centre too.", "The shares of the highest filled and the lowest empty state are means over any states that are degenerate with them. Those within 0.3 eV can differ, since a flatter band nearby can outweigh that state.", "These states are calculated without spin–orbit coupling, which would split Hg 5d, I 5p and Rb 4p.", "The remaining notes are on the crystal's structure and ground state.", "The gap of a halide in r²SCAN+rVV10 is typically 25 to 35% too narrow, by our tests.", "With spin–orbit coupling a gap in r²SCAN+rVV10 is usually too narrow, so it needn't be nearer the real one than the gap without."], "caution": "Some of these results are doubtful; see the notes after them.", "values": {"filled_shells": {"Rb 4p": {"electrons_per_atom": 6.0, "centre_eV": -10.22, "lower_mark_eV": -10.3, "upper_mark_eV": -10.2}, "Hg 5d": {"electrons_per_atom": 10.0, "centre_eV": -6.11, "lower_mark_eV": -6.2, "upper_mark_eV": -5.4}, "I 5p": {"electrons_per_atom": 5.6, "centre_eV": -1.25, "lower_mark_eV": -2.9, "upper_mark_eV": -0.4}}, "shares_within_0.3_eV_of_the_valence_band_top_percent": {"I 5p": 95, "Hg 5d": 3, "the rest": 1}, "shares_within_0.3_eV_of_the_conduction_band_bottom_percent": {"I 5p": 41, "the rest": 58}, "shares_of_the_highest_filled_state_percent": {"I 5p": 96, "Hg 5d": 3, "the rest": 1}, "shares_of_the_lowest_empty_state_percent": {"I 5p": 37, "the rest": 63}}, "structure": {"cell": {"a": 7.526, "b": 8.167, "c": 9.65, "beta": 106.64}, "sites": [["Rb", "2e", 0.2003, 0.25, 0.0448], ["Na", "2e", 0.2253, 0.25, 0.5618], ["Hg", "2e", 0.7727, 0.25, 0.6696], ["I", "2e", 0.5242, 0.25, 0.396], ["I", "2e", 0.5942, 0.25, 0.888], ["I", "4f", 0.0309, 0.512, 0.7225]], "relaxed_in": "r²SCAN+rVV10", "starting_structure": "a calculated one from the Alexandria database"}, "ground_state": {"method": "r²SCAN+rVV10", "program": "our DFT code", "energy_above_hull_meV_per_atom": 34, "magnetic_order": "none"}, "notes_on_the_results": {"notes": ["The highest energy at which Rb 4p holds most of the states is −10.13 eV, and the next band begins 3.90 eV above that.", "The rest of the states lies in shells that aren't named, such as most elements' outer s, or in no orbital, as between the atoms. At the conduction-band bottom it is so large that the named shells are a poor description. Most metals' empty p shells aren't projected on, so their neighbours' counts and shares take in part of that weight."]}, "run_times": {"this_property": ["Our DFT code, r²SCAN+rVV10 single point with density of states (14 atoms, 36 k-points, 336-point k-mesh for the density of states): 60 s on 16 vCPUs (Intel Xeon)."]}}